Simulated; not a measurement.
{"property": "hyperfine couplings of a paramagnetic defect, as ESR and ENDOR would see them", "host": "wurtzite GaN", "formula": "GaN", "defect": "Mn on a site of Ga next to an interstitial Be", "symbol": "Mn_Ga–Be_i", "charge": 1, "spin_S": "5/2", "method": "Every coupling is calculated by DFT, and not measured, in the plane-wave PAW program VASP 6.6.1 (a patched build), with the tensors as in Szász, Hornos, Marsman and Gali (Phys. Rev. B 88, 075202). Each is under its method's name: the screened hybrid HSE06; DD-PBE0, an unscreened hybrid with a share of 1/ε∞ = 0.184 of exact exchange (with ε∞ from r²SCAN in our DFT code); the meta-GGA r²SCAN; or the GGA PBEsol. With less exact exchange a trapped carrier tends to spread further. The cell has 156 sites, on r²SCAN's lattice from our DFT code, with the Γ point alone, a cutoff of 405 eV and the PAW files Be_sv, Ga_d_GW, Mn_pv and N. The starting structure and the spin came from an earlier search over sites, shapes and spins, in r²SCAN and HSE06 in our DFT code. HSE06 relaxed it at that spin, aiming at forces under 0.05 eV/Å. Each method was then made self-consistent at that one structure and spin, from HSE06's orbitals. To show the one k-point's error, which is probably smaller in the hybrids, PBEsol was also run on a 2×2×2 Monkhorst–Pack mesh. The contact term includes VASP's perturbative term for the core's polarisation at Mn and N, which VASP finds with a GGA's potential in every method. It leaves out the frozen core's polarisation at Ga. No zero-field splitting is given, since this method can't give one for spins on heavier atoms or on separate anions. The calculation is scalar-relativistic, with no spin–orbit coupling, and so has no g shift and no orbital term. It has no vibrations either. Nuclear spins, moments and abundances are from EasySpin's table, after Stone (IAEA INDC(NDS)-0658 and 0650).", "lab_check": "For transition-metal guests' own nuclei, the method missed its check against 28 measured couplings: HSE06's median error in a coupling's size was 39%, with 8 within 30%. DD-PBE0's was 39%, r²SCAN's 51% and PBEsol's 48%. Even the 16 d³ and d⁵ ions of V to Fe, which have little orbital moment, were all too small in size in HSE06, by 30 to 57%. The 5 d⁷ and d⁸ ions of Co, Ni and Cu, whose orbital term is left out, were all too large, by 15 to 216%. For nuclei other than transition-metal guests' own, the method passed its check against 73 measured couplings of 45 centres: HSE06's median error in a coupling's size was 7%, with 65 within 30%. DD-PBE0's was 7%, r²SCAN's 10% and PBEsol's 19%. HSE06's median error in 16 measured quadrupole couplings' sizes was 8%, and 58 of 71 centres had the point group of their source's model. Signs weren't checked, and many of the measured values were read from abstracts or from others' tables. Another 8 measured centres have no finished calculation.", "known_error": "In tests in HSE06 on a few centres, the largest coupling of the atom with the most spin changed by up to 7% in a cell twice as large (5 centres, in SiC, AlN, Si₃N₄ and HfO₂), by up to 3% with a higher cutoff and finer grids (9 centres), and by under 1% when relaxed further (10). In the first two of those tests, weaker couplings changed by up to 11% and 6%. All of those were at the Γ point. For five more centres in smaller cells of InGaZnO₄, In₂O₃ and ZnO, three of them at a mean-value point, the higher cutoff and finer grids changed none by over 4%. In narrower gaps the spin reaches further, and the errors are larger: for Se⁺ in Si, in PBEsol, 512 sites on a mesh changed the nearest Si's coupling by about 20%, and a weaker one by over a factor of two. Each PAW file was tested on a few small radicals or free ions, against all-electron X2C in PySCF in the same functional, with the coupling's operator by our own code. Each isotope below has VASP's error in a for the worst test with s-like spin, and for the worst with pure p or d spin, whose a comes from polarisation alone, where there was such a test. Those errors are percentages of the all-electron HSE06 value, and a positive one lies on the side away from zero. With p or d spin, much of r²SCAN's and PBEsol's difference from HSE06 in a is this error in the core's treatment, so b and the atoms' spins compare the functionals more fairly. The field gradients weren't tested in that way. Quadrupole couplings of B, Zn, Ga, Ge and In may be somewhat off. Searching 61 defects again, with three times the random moves, found a lower state at 7 of their 183 stable charges (4%).", "definitions": "Couplings are for H = S·A·I, with the state's whole spin S, and include the sign of the isotope's magnetic moment. The isotropic part a is the contact term. The axial part b is half of the dipolar principal value of largest size, so an axial tensor has a + 2b along its axis and a − b across it. At g = 2, 28.0 MHz splits a line by 1 mT. Vzz is the electric field gradient's principal value of largest size, and η is |Vxx − Vyy|/|Vzz|. In the methods other than HSE06, b and Vzz are from the principal values whose axes lie nearest to HSE06's. An atom's spin is the net spin, in electrons, of all the space that is nearer to it than to any other atom, so a vacancy's is shared among its neighbours. The parts by angular momentum are those within its PAW sphere, which misses much of a diffuse orbital and can take in some of a neighbour's. Places are in Å from the defect's middle. They and the axes are in the Cartesian frame of the primitive cell below. A small v is a vacancy.", "notes": ["Spin lies in the d shell of Mn. Except in high-spin d⁵ and octahedral d³, the missing orbital term can change its couplings by up to a factor of three, or even their sign.", "The quadrupole coupling of Be may be somewhat too large, through its PAW file.", "In r²SCAN the a of Be is a little rough. "], "structure_in_HSE06": {"in_words": "One Mn lies 0.32 Å from a 4-fold site of Ga, with 4 N at 1.97 to 2.18 Å and 1 Be at 2.28 Å. One Be lies between the sites, with 3 N at 1.66 to 1.72 Å, 4 Ga at 2.27 to 2.61 Å and 1 Mn at 2.28 Å. Those two atoms are 2.28 Å apart.", "atoms_as_element_x_y_z_spin": ["Mn 0.89 -0.51 0.50 4.52", "Be -0.89 0.51 -0.50 0.02", "N -1.01 -1.14 -0.37 0.06", "N 0.48 1.45 -0.36 0.06", "N -2.37 1.37 -0.33 0.00", "N 2.42 -1.40 -0.39 0.07", "N 0.66 -0.38 2.47 0.07", "Ga -0.93 2.58 0.43 0.01", "Ga -2.70 -0.48 0.43 0.01", "Ga 0.67 1.48 -2.36 0.01", "Ga -0.95 -1.32 -2.36 0.01", "Ga -2.54 1.47 -2.36 0.00"]}, "spin_on_all_atoms_by_element": {"HSE06": {"Be": 0.02, "Ga": 0.11, "Mn": 4.52, "N": 0.34}, "DD-PBE0": {"Be": 0.03, "Ga": 0.12, "Mn": 4.47, "N": 0.38}, "r²SCAN": {"Be": 0.03, "Ga": 0.13, "Mn": 4.42, "N": 0.42}, "PBEsol": {"Be": 0.03, "Ga": 0.18, "Mn": 4.27, "N": 0.52}, "PBEsol on the mesh": {"Be": 0.03, "Ga": 0.18, "Mn": 4.28, "N": 0.51}}, "isotopes": {"⁵⁵Mn": {"I": "5/2", "γ/2π_MHz/T": 10.529, "Q_barn": 0.33, "natural_abundance_percent": 100.0, "tests_on_radicals": {"with pure d spin": {"all_electron_a_in_HSE06_MHz": -291, "VASP's_error_percent": {"HSE06": -9, "r²SCAN": 13, "PBEsol": 0}}}}, "⁹Be": {"I": "3/2", "γ/2π_MHz/T": -5.983, "Q_barn": 0.0529, "natural_abundance_percent": 100.0, "tests_on_radicals": {"with s-like spin": {"all_electron_a_in_HSE06_MHz": -180, "VASP's_error_percent": {"HSE06": 0, "r²SCAN": -8, "PBEsol": 1}}, "VASP's_error_in_b_in_HSE06_percent": -4}}, "⁶⁹Ga": {"I": "3/2", "γ/2π_MHz/T": 10.248, "Q_barn": 0.171, "natural_abundance_percent": 60.108, "tests_on_radicals": {"with s-like spin": {"all_electron_a_in_HSE06_MHz": 1783, "VASP's_error_percent": {"HSE06": -1, "r²SCAN": -3, "PBEsol": 0}}, "with pure p spin": {"all_electron_a_in_HSE06_MHz": -310, "VASP's_error_percent": {"HSE06": 22, "r²SCAN": 31, "PBEsol": 5}}, "VASP's_error_in_b_in_HSE06_percent": -2}}, "¹⁴N": {"I": "1", "γ/2π_MHz/T": 3.078, "Q_barn": 0.02044, "natural_abundance_percent": 99.632, "tests_on_radicals": {"with s-like spin": {"all_electron_a_in_HSE06_MHz": 127, "VASP's_error_percent": {"HSE06": 2, "r²SCAN": 13, "PBEsol": 5}}, "with pure p spin": {"all_electron_a_in_HSE06_MHz": 26.2, "VASP's_error_percent": {"HSE06": 6, "r²SCAN": 67, "PBEsol": 22}}, "VASP's_error_in_b_in_HSE06_percent": 3}}}, "about_the_shells": "No symmetry was imposed on the runs. The approximate point group has those of the crystal's operations that keep the nearby atoms within 0.07 Å (0.2 Å in a flexible network, if its bonds match), and the main spins and their couplings within 15%, in HSE06 or on a mesh if one was run. Spins and tensors are averaged over it, since the supercell and its k-point often have less symmetry than the defect. Where they split like nuclei by more than that, the group found is too low. A shell is the nuclei of one element that lie about as far from the defect's middle and whose principal values match within about 5% of the largest, by symmetry or by chance. Its values are their mean, and its place, neighbours and axis are those of one of them. Only the defect's own atoms, those with the most spin and the most strongly coupled are given, and none that lies nearly as close to the defect's image in the next cell. The values are for one frozen structure, whose spin can be gathered on fewer atoms than ESR finds. A real centre that hops or tunnels between like distortions shows their average, and one on another of the host's sites may differ.", "approximate_point_group": "Cs", "shells": [{"nucleus": "⁵⁵Mn", "count": 1, "role": "the defect's own and the one with the most spin in HSE06", "place_Å": "0.89 -0.51 0.50", "neighbours": "4 N at 1.97 to 2.18 Å and 1 Be at 2.28 Å", "spin_on_each_atom": {"HSE06": 4.521, "DD-PBE0": 4.474, "r²SCAN": 4.421, "PBEsol": 4.271, "PBEsol on the mesh": 4.277}, "spin_in_its_sphere_in_HSE06": {"s": 0.041, "p": 0.069, "d": 4.252}, "isotropic_a_MHz": {"HSE06": -56.8, "DD-PBE0": -50.3, "r²SCAN": -16.3, "PBEsol": -26.8, "PBEsol on the mesh": -28.7}, "core's_part_of_a_in_HSE06_MHz": -221, "axial_b_MHz": {"HSE06": -2.19, "DD-PBE0": -1.93, "r²SCAN": -1.96, "PBEsol": -0.72, "PBEsol on the mesh": -0.8}, "principal_values_in_HSE06_MHz": [-61.1, -56.5, -52.7], "quadrupole_coupling_eQVzz/h_MHz": {"HSE06": -74.3, "DD-PBE0": -73.0, "r²SCAN": -73.2, "PBEsol": -67.1, "PBEsol on the mesh": -67.6}, "η_in_HSE06": 0.99}, {"nucleus": "⁹Be", "count": 1, "role": "the defect's own", "place_Å": "-0.89 0.51 -0.50", "from_the_nearest_atom_with_the_most_spin_Å": 2.28, "neighbours": "3 N at 1.66 to 1.72 Å, 4 Ga at 2.27 to 2.61 Å and 1 Mn at 2.28 Å", "spin_on_each_atom": {"HSE06": 0.023, "DD-PBE0": 0.025, "r²SCAN": 0.025, "PBEsol": 0.034, "PBEsol on the mesh": 0.034}, "spin_in_its_sphere_in_HSE06": {"s": -0.002, "p": 0.003}, "isotropic_a_MHz": {"HSE06": 0.46, "DD-PBE0": 0.43, "r²SCAN": 0.62, "PBEsol": 0.33, "PBEsol on the mesh": 0.3}, "axial_b_MHz": {"HSE06": -0.82, "DD-PBE0": -0.81, "r²SCAN": -0.8, "PBEsol": -0.78, "PBEsol on the mesh": -0.78}, "principal_values_in_HSE06_MHz": [1.35, 1.22, -1.18], "axis_of_b_in_HSE06": "0.77 -0.45 0.45", "quadrupole_coupling_eQVzz/h_MHz": {"HSE06": 1.83, "DD-PBE0": 1.8, "r²SCAN": 1.75, "PBEsol": 1.69, "PBEsol on the mesh": 1.69}, "η_in_HSE06": 0.25}, {"nucleus": "⁶⁹Ga", "count": 1, "place_Å": "2.27 -1.31 -2.29", "from_the_nearest_atom_with_the_most_spin_Å": 3.21, "neighbours": "4 N at 1.91 to 1.97 Å", "spin_on_each_atom": {"HSE06": 0.009, "DD-PBE0": 0.01, "r²SCAN": 0.011, "PBEsol": 0.014, "PBEsol on the mesh": 0.013}, "spin_in_its_sphere_in_HSE06": {"s": 0.003, "p": 0.004, "d": 0.003}, "isotropic_a_MHz": {"HSE06": 12.7, "DD-PBE0": 13.7, "r²SCAN": 15.8, "PBEsol": 18.2, "PBEsol on the mesh": 17.1}, "axial_b_MHz": {"HSE06": 0.92, "DD-PBE0": 0.95, "r²SCAN": 0.96, "PBEsol": 1.05, "PBEsol on the mesh": 1.04}, "principal_values_in_HSE06_MHz": [14.5, 12.1, 11.5], "axis_of_b_in_HSE06": "-0.10 0.06 0.99", "quadrupole_coupling_eQVzz/h_MHz": {"HSE06": 7.88, "DD-PBE0": 7.77, "r²SCAN": 7.45, "PBEsol": 7.29, "PBEsol on the mesh": 7.38}, "η_in_HSE06": 0.84}, {"nucleus": "⁶⁹Ga", "count": 2, "place_Å": "0.65 1.46 2.97", "from_the_nearest_atom_with_the_most_spin_Å": 3.18, "neighbours": "4 N at 1.91 to 1.96 Å", "spin_on_each_atom": {"HSE06": 0.009, "DD-PBE0": 0.009, "r²SCAN": 0.01, "PBEsol": 0.013, "PBEsol on the mesh": 0.013}, "spin_in_its_sphere_in_HSE06": {"s": 0.002, "p": 0.004, "d": 0.002}, "isotropic_a_MHz": {"HSE06": 8.96, "DD-PBE0": 9.61, "r²SCAN": 11.1, "PBEsol": 12.2, "PBEsol on the mesh": 12.4}, "axial_b_MHz": {"HSE06": 0.81, "DD-PBE0": 0.84, "r²SCAN": 0.86, "PBEsol": 0.95, "PBEsol on the mesh": 0.94}, "principal_values_in_HSE06_MHz": [10.6, 8.44, 7.86], "axis_of_b_in_HSE06": "-0.01 0.89 0.46", "quadrupole_coupling_eQVzz/h_MHz": {"HSE06": 9.89, "DD-PBE0": 9.78, "r²SCAN": 9.49, "PBEsol": 9.22, "PBEsol on the mesh": 9.24}, "η_in_HSE06": 0.85}, {"nucleus": "⁶⁹Ga", "count": 2, "place_Å": "-0.93 2.58 0.43", "from_the_nearest_atom_with_the_most_spin_Å": 3.6, "neighbours": "4 N at 1.88 to 2.03 Å and 1 Be at 2.27 Å", "spin_on_each_atom": {"HSE06": 0.007, "DD-PBE0": 0.007, "r²SCAN": 0.008, "PBEsol": 0.01, "PBEsol on the mesh": 0.01}, "spin_in_its_sphere_in_HSE06": {"s": 0.002, "p": 0.003, "d": 0.002}, "isotropic_a_MHz": {"HSE06": 8.74, "DD-PBE0": 9.64, "r²SCAN": 11.7, "PBEsol": 13.8, "PBEsol on the mesh": 13.5}, "axial_b_MHz": {"HSE06": 0.58, "DD-PBE0": 0.6, "r²SCAN": 0.62, "PBEsol": 0.67, "PBEsol on the mesh": 0.66}, "principal_values_in_HSE06_MHz": [9.91, 8.36, 7.95], "axis_of_b_in_HSE06": "0.71 -0.66 -0.24", "quadrupole_coupling_eQVzz/h_MHz": {"HSE06": 38.4, "DD-PBE0": 38.1, "r²SCAN": 37.5, "PBEsol": 36.8, "PBEsol on the mesh": 36.8}, "η_in_HSE06": 0.76}, {"nucleus": "⁶⁹Ga", "count": 2, "place_Å": "3.89 -0.41 0.32", "from_the_nearest_atom_with_the_most_spin_Å": 3.0, "neighbours": "4 N at 1.90 to 1.96 Å", "spin_on_each_atom": {"HSE06": 0.013, "DD-PBE0": 0.013, "r²SCAN": 0.014, "PBEsol": 0.018, "PBEsol on the mesh": 0.018}, "spin_in_its_sphere_in_HSE06": {"s": 0.002, "p": 0.003, "d": 0.004}, "isotropic_a_MHz": {"HSE06": 7.67, "DD-PBE0": 8.18, "r²SCAN": 8.92, "PBEsol": 9.99, "PBEsol on the mesh": 11.0}, "axial_b_MHz": {"HSE06": 0.76, "DD-PBE0": 0.78, "r²SCAN": 0.77, "PBEsol": 0.87, "PBEsol on the mesh": 0.86}, "principal_values_in_HSE06_MHz": [9.19, 7.36, 6.44], "axis_of_b_in_HSE06": "0.95 0.27 0.16", "quadrupole_coupling_eQVzz/h_MHz": {"HSE06": 9.34, "DD-PBE0": 9.23, "r²SCAN": 9.04, "PBEsol": 8.7, "PBEsol on the mesh": 8.74}, "η_in_HSE06": 0.55}, {"nucleus": "⁶⁹Ga", "count": 2, "place_Å": "0.67 1.48 -2.36", "from_the_nearest_atom_with_the_most_spin_Å": 3.49, "neighbours": "4 N at 1.91 to 2.00 Å and 1 Be at 2.61 Å", "spin_on_each_atom": {"HSE06": 0.006, "DD-PBE0": 0.006, "r²SCAN": 0.007, "PBEsol": 0.009, "PBEsol on the mesh": 0.008}, "spin_in_its_sphere_in_HSE06": {"s": 0.002, "p": 0.003, "d": 0.001}, "isotropic_a_MHz": {"HSE06": 6.1, "DD-PBE0": 6.72, "r²SCAN": 8.22, "PBEsol": 9.64, "PBEsol on the mesh": 8.95}, "axial_b_MHz": {"HSE06": 0.61, "DD-PBE0": 0.63, "r²SCAN": 0.63, "PBEsol": 0.7, "PBEsol on the mesh": 0.7}, "principal_values_in_HSE06_MHz": [7.31, 5.7, 5.27], "axis_of_b_in_HSE06": "-0.02 -0.23 0.97", "quadrupole_coupling_eQVzz/h_MHz": {"HSE06": 21.4, "DD-PBE0": 21.3, "r²SCAN": 20.9, "PBEsol": 20.8, "PBEsol on the mesh": 20.8}, "η_in_HSE06": 0.46}, {"nucleus": "¹⁴N", "count": 2, "place_Å": "0.48 1.45 -0.36", "from_the_nearest_atom_with_the_most_spin_Å": 2.18, "neighbours": "1 Be at 1.66 Å, 3 Ga at 1.98 to 2.06 Å and 1 Mn at 2.18 Å", "spin_on_each_atom": {"HSE06": 0.063, "DD-PBE0": 0.068, "r²SCAN": 0.074, "PBEsol": 0.086, "PBEsol on the mesh": 0.085}, "spin_in_its_sphere_in_HSE06": {"s": 0.005, "p": 0.025}, "isotropic_a_MHz": {"HSE06": 2.85, "DD-PBE0": 2.96, "r²SCAN": 4.03, "PBEsol": 3.32, "PBEsol on the mesh": 3.07}, "core's_part_of_a_in_HSE06_MHz": -0.38, "axial_b_MHz": {"HSE06": 0.45, "DD-PBE0": 0.46, "r²SCAN": 0.48, "PBEsol": 0.5, "PBEsol on the mesh": 0.51}, "principal_values_in_HSE06_MHz": [3.74, 2.5, 2.31], "axis_of_b_in_HSE06": "-0.08 0.92 -0.39", "quadrupole_coupling_eQVzz/h_MHz": {"HSE06": -1.18, "DD-PBE0": -1.15, "r²SCAN": -1.11, "PBEsol": -0.99, "PBEsol on the mesh": -1.0}, "η_in_HSE06": 0.4}], "agreement_between_methods": {"about": "Each is against HSE06. The overlap is 1 − Σ|s − s′|/Σ(|s| + |s′|) over all atoms, and is 1 where their spins are the same. The counts and the mean are over the shells above that have a principal value of 5 MHz or more in HSE06, and the mean is of the changes' sizes, in the principal value whose axis lies nearest to that of HSE06's largest.", "DD-PBE0": {"overlap_of_the_atoms'_spins": 0.99, "shells_with_the_same_sign_of_a": "6 of 6", "same_strongest_shell": true, "mean_change_in_the_largest_principal_value_percent": 8}, "r²SCAN": {"overlap_of_the_atoms'_spins": 0.98, "shells_with_the_same_sign_of_a": "6 of 6", "same_strongest_shell": true, "mean_change_in_the_largest_principal_value_percent": 31}, "PBEsol": {"overlap_of_the_atoms'_spins": 0.95, "shells_with_the_same_sign_of_a": "6 of 6", "same_strongest_shell": true, "mean_change_in_the_largest_principal_value_percent": 43}}, "host_crystal": {"space_group": "P6_3mc", "primitive_cell_Å": ["3.1839 0.0000 0.0000", "-1.5920 2.7574 0.0000", "0.0000 0.0000 5.1846"], "supercell_matrix": [[3, -1, 1], [-2, -3, 2], [1, -2, -2]], "nearest_image_Å": 12.6}, "run_times": ["a rough start in PBEsol or PBEsol+U, an HSE06 relaxation, and the couplings in HSE06 and then in the three other methods, and in PBEsol on a mesh, in VASP (157 atoms): 15,400 s on 32 vCPUs (AMD EPYC)."]}